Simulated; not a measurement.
{"formula": "Tl2Pu2Br7", "space_group": "Cmmm", "property": "electric field gradients and quadrupole couplings", "method": {"name": "r²SCAN+U (U = 1 eV on Pu)", "program": "dft", "known_error": "In our tests on 74 crystals, none a known magnet or with a U, 83 quadrupole couplings lay typically 10% from the measured ones, but small ones can be far off, and in four salts with nearly degenerate d orbitals Fe's Mössbauer splittings were mostly 1.6 to 3 times too large."}, "notes": ["The gradients are for atoms at rest. Vzz is the tensor's principal value of largest size. A coupling is the size of eQVzz/h, for the isotope's tabulated quadrupole moment Q (Stone, IAEA, INDC(NDS)-0833, 2021). A site's number counts its element's sites in the structure's order.", "Spin–orbit coupling is left out, which can move the gradients at and beside Tl and Pu. In our tests it moved some heavy elements' by next to nothing, and Bi's in Bi₂Se₃ by over half.", "We haven't compared a gradient at Tl with measurement, so the known error doesn't cover it.", "The gradients are those of the magnetic state, whose order, uneven filling of the orbitals or slight distortion can give a site a gradient or an asymmetry that the structure's symmetry forbids. Where it makes a site's atoms differ, the largest is given. An NQR line leaves out the hyperfine field of that order, which would split it.", "The remaining notes are on the crystal's structure and ground state.", "The ground state's moments on plutonium are the spins alone, without the orbital moments that spin–orbit coupling brings. The real moments on plutonium, and their order, may be quite different, and in many such metals they vanish.", "r²SCAN+U can choose the wrong magnetic order, or give one to a crystal that really has none."], "caution": "Some of these results are doubtful; see the notes after them.", "values": {"sites": {"Tl": {"Vzz_1e21_V_per_m2": 1.32, "asymmetry": 0.37}, "Pu": {"Vzz_1e21_V_per_m2": null}, "Br1": {"Vzz_1e21_V_per_m2": 13.2, "asymmetry": 0.5, "Vzz_axis": "along b (towards a neighbouring Pu)", "isotope": "79Br", "quadrupole_coupling_size_MHz": 98.4, "highest_NQR_line_MHz": 51.2}, "Br2": {"Vzz_1e21_V_per_m2": -3.89, "asymmetry": 0.14, "Vzz_axis": "along a", "isotope": "79Br", "quadrupole_coupling_size_MHz": 29.0, "highest_NQR_line_MHz": 14.6}, "Br3": {"Vzz_1e21_V_per_m2": -6.29, "asymmetry": 0.76, "Vzz_axis": "at 79° to its shortest bond (to Pu)", "isotope": "79Br", "quadrupole_coupling_size_MHz": 47.0, "highest_NQR_line_MHz": 25.7}}}, "structure": {"cell": {"a": 9.315, "b": 11.177, "c": 7.578}, "sites": [["Tl", "4g", 0.2734, 0, 0], ["Pu", "4j", 0, 0.2229, 0.5], ["Br", "2c", 0.5, 0, 0.5], ["Br", "4k", 0, 0, 0.263], ["Br", "8m", 0.25, 0.25, 0.2515]], "relaxed_in": "r²SCAN+U (U = 1 eV on Pu)", "starting_structure": "a calculated one from the Alexandria database"}, "ground_state": {"method": "r²SCAN+U", "program": "dft", "energy_above_hull_meV_per_atom": 27, "magnetic_order": "ferromagnetic", "kind_of_order_is_decided_in_this_method": false}, "notes_on_the_results": {"notes": ["In 10²¹ V/m², Vzz comes out as +7.66 (asymmetry 0.28) at Pu. That isn't given as a value, since the f shell may be partly filled, and this calculation can't be relied on for which of its orbitals are filled.", "By Löwdin's projections, Br1's p orbital along the axis of Vzz holds 1.74 electrons, and the two across it 1.86 each on average; Br2's p orbital along the axis of Vzz holds 1.80 electrons, and the two across it 1.77 each on average; Br3's p orbital along the axis of Vzz holds 1.81 electrons, and the two across it 1.77 each on average. These counts move charge from anions to cations, so they compare only between sites with like neighbours, and to about 0.03 electron. In our tests an imbalance of under 0.2 electron followed the gradient poorly.", "At Tl, a coarser mesh of k-points may change the gradient by up to a quarter, or by 0.04 × 10²¹ V/m² where it is small.", "The remaining notes are on the crystal's structure and ground state.", "The magnetic order is undecided, since the lowest states are too close to rank with confidence.", "The electrons with a U may settle in several states, and this is the lowest that a search found in this cell.", "The crystal comes out as a metal with its U, which suits insulators: a U favours moments, and an order of charges or orbitals that would open a gap can be missed."]}, "run_times": {"this_property": ["r²SCAN+U single point with electric field gradients, 2 runs (11 atoms, spin-polarised): 60 s (240 k-points) and 80 s (504 k-points) on 16 vCPUs (Intel Xeon).", "r²SCAN+U single point (11 atoms, 256 k-points, spin-polarised): 79 s on 16 vCPUs (Intel Xeon).", "Together these used 58 vCPU-minutes."]}}